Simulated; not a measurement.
{"formula": "Ti3Rh2Pt2", "space_group": "C2/m", "property": "Bader charges", "method": {"name": "r²SCAN, with Bader's analysis of the density", "program": "our DFT code", "known_error": "In our tests on over 100 crystals, our DFT code's and VASP's mean charges of an element differed by 0.01 e in the median, and by about 0.3 e at most, in perchlorates, where our DFT code's match a calculation with all the electrons."}, "notes": ["A Bader charge is not an oxidation state: in a salt it's usually smaller, and in an alloy it also counts how the atoms share the space.", "Our own script averages the atoms' charges, and gives any maximum of the density on a bond between two like atoms of a non-metal or metalloid to those atoms.", "Electrons between the atoms, as in an electride, count as an atom's unless the density has a maximum there.", "The values leave out spin–orbit coupling."], "structure": {"cell": {"a": 8.535, "b": 3.892, "c": 6.542, "beta": 104.2}, "sites": [["Ti", "2a", 0, 0, 0], ["Ti", "4i", 0.401, 0, 0.2917], ["Rh", "4i", 0.3038, 0, 0.8757], ["Pt", "4i", 0.1306, 0, 0.4132]], "relaxed_in": "r²SCAN", "starting_structure": "a calculated one from the Alexandria database"}, "values": {"mean_charges_e": {"Ti": 1.52, "Rh": -1.03, "Pt": -1.26}, "mean_basin_volumes_Å3": {"Ti": 9.3, "Rh": 18.4, "Pt": 20.3}}, "ground_state": {"method": "r²SCAN", "program": "our DFT code", "energy_above_hull_meV_per_atom": 34, "magnetic_order": "none"}, "run_times": {"this_property": ["Our DFT code, r²SCAN single point with Bader charges (7 atoms, 810 k-points): 39 s on 4 vCPUs (AMD EPYC)."]}}